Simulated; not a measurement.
{"formula": "YbY2S4", "space_group": "I-42d", "property": "refractive index and optical absorption", "method": {"name": "r²SCAN with spin–orbit coupling, by independent particles, with the shift that would give HSE06's gap without the coupling, and without excitons, local fields or phonons", "program": "dft"}, "notes": ["Optical spectrum by independent particles, in the DFT code with r²SCAN and spin–orbit coupling, on the structure that r²SCAN relaxed, without excitons, local fields or phonons. Each transition is smeared by 0.1 eV, which limits how well an onset is placed.", "The remaining notes are on the crystal's structure and ground state.", "r²SCAN binds trivalent Yb too weakly, by about 0.6 eV for each Yb atom beyond its usual error, and divalent YbCl₂ by 0.4, in our tests against measurement.", "r²SCAN puts ytterbium's filled 4f states too high, so the real gap may be much wider than r²SCAN's.", "The ground state's two gaps alone don't show whether spin–orbit coupling has inverted the bands.", "With spin–orbit coupling a gap in r²SCAN is usually too narrow, unless the bands are inverted, so it needn't be nearer the real one than the gap without."], "caution": "Some of these results are doubtful; see the notes after them.", "values": {"refractive_index_at_589_nm": null, "onset_of_direct_absorption_at_1_per_μm_eV": null}, "structure": {"cell": {"a": 8.348, "c": 8.332}, "sites": [["Yb", "4a", 0, 0, 0], ["Y", "8d", 0.3727, 0.25, 0.125], ["S", "16e", 0.0703, 0.1802, 0.3083]], "relaxed_in": "r²SCAN", "starting_structure": "a calculated one from the Alexandria database"}, "ground_state": {"method": "r²SCAN", "program": "dft", "energy_above_hull_meV_per_atom": 34, "magnetic_order": "none"}, "notes_on_the_results": {"notes": ["Since the unshifted direct gap with the coupling is so narrow, none of the figures in these notes is given as a value.", "Every transition is moved up by 1.36 eV, which without the coupling would make the least direct gap 1.74 eV, as in HSE06. The coupling narrows r²SCAN's least direct gap by 0.31 eV, to 0.07 eV, which the shift makes 1.42 eV. The band gap is taken as 1.42 eV too, since the change in r²SCAN's would leave the one in HSE06 at 1.44 eV, above that direct gap.", "Averaged over polarisations, absorption reaches 1 per μm (10⁴ cm⁻¹) at 1.42 eV, which is at the band gap of 1.42 eV, and 10 per μm at 1.66 eV. At 589 nm (2.10 eV) it is 30 per μm.", "The polarisations' onsets lie close together: their spread, from where one reaches 1 per μm to where all do, is 0.01 eV.", "Up to 8 eV, the mean ε₂, smoothed by 0.1 eV, has peaks of 8.2 at 2.1 eV, 2.1 at 3.5 eV and 10 at 6.5 eV.", "With the ions held, the mean permittivity is 8.59 in the static limit, for a long-wave index of 2.93 and a birefringence of 0.065. At 589 nm the mean refractive index is 3.03 (2.98 across c and 3.15 along c), with a birefringence of 0.176. That photon's energy lies above the direct gap, so the index there is the real part of a complex one, and can change fast with the wavelength. The mean index doesn't rise from 656 nm to 486, where it is 3.44 and 1.77, so it has no Abbe number.", "Sunlight (AM1.5G) offers 31.9 mA/cm² above the band gap of 1.42 eV, of which a film 500 nm thick on a mirror, with no reflection at its front, absorbs 31.7. With only the radiative loss of a perfect absorber with that gap, the film's efficiency would be 32.9%.", "Without the coupling, by the same functional and shift, absorption would reach 1 per μm at 1.74 eV, which is at its band gap of 1.74 eV; at 589 nm the absorption would be 10 per μm and the index 3.37; the film's efficiency would be 27.7%.", "The shift exceeds the unshifted direct gap with the coupling, so the strength of the absorption near the edge is uncertain. With the coupling the unshifted direct gap is under 0.15 eV. In this sum one k-point at so narrow a gap stands for its whole cell of the mesh, or is missed, so the absorption near the edge and the permittivity can be out several times over. r²SCAN misplaces the f levels of Yb, so the transitions from or to them are unreliable.", "The remaining notes are on the crystal's structure and ground state.", "Another structure of this formula, one built by analogy in space group Pnma, lies 32 meV per atom below the crystal."], "on_the_method": {"known_error": "Our tests don't cover a spectrum that fails its checks."}}, "run_times": {"this_property": ["r²SCAN single point (14 atoms, 32 k-points): 10 s on 4 vCPUs (Intel Xeon).", "HSE06 single point (14 atoms, 4×4×4 k-mesh): 87 s on 16 vCPUs (Intel Xeon).", "r²SCAN+SOC single point with band energies (14 atoms, 4×4×4 k-mesh, with a search for the band edges over many further k-points): 27 s on 16 vCPUs (Intel Xeon).", "r²SCAN+SOC ground state and band symmetries (14 atoms, 4×4×4 k-mesh): 1.7 min on 16 vCPUs (Intel Xeon).", "r²SCAN+SOC single point with independent-particle optics (14 atoms, 192 k-points, 5,184-point k-mesh for the optics, 172 empty bands): 67 min on 32 vCPUs (Intel Xeon).", "r²SCAN single point with independent-particle optics (14 atoms, 192 k-points, 5,184-point k-mesh for the optics, 156 bands): 3.9 min on 16 vCPUs (Intel Xeon).", "r²SCAN single point with independent-particle optics (14 atoms, 5×5×5 k-mesh, 156 bands, k·p interpolation between the k-points): 88 s on 4 vCPUs (Intel Xeon).", "Together these used 38 vCPU-hours."]}}